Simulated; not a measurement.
{"formula": "RhPtAl2", "space_group": "P4/mmm", "property": "electric field gradients and quadrupole couplings", "method": {"name": "r²SCAN", "program": "dft", "known_error": "These runs use's own PAW data, which differ from the ground state's."}, "notes": ["The gradients are for atoms at rest. Vzz is the tensor's principal value of largest size. A coupling is the size of eQVzz/h, for the isotope's tabulated quadrupole moment Q (Stone, IAEA, INDC(NDS)-0833, 2021).", "Spin–orbit coupling is left out, which can move the gradients at and beside Pt. In our tests it moved some heavy elements' by next to nothing, and Bi's in Bi₂Se₃ by over half.", "We haven't compared a gradient at Pt with measurement, so the known error doesn't cover it."], "caution": "Some of these results are doubtful; see the notes after them.", "values": {"sites": {"Pt": {"Vzz_1e21_V_per_m2": -10.1, "asymmetry": 0.0, "Vzz_axis": "along c (towards a neighbouring Rh)"}, "Rh": {"Vzz_1e21_V_per_m2": -0.54, "asymmetry": 0.0}, "Al": {"Vzz_1e21_V_per_m2": 0.24, "asymmetry": 0.0, "isotope": "27Al", "quadrupole_coupling_size_MHz": 0.856, "highest_NQR_line_MHz": 0.257}}}, "structure": {"cell": {"a": 3.095, "c": 5.77}, "sites": [["Pt", "1a", 0, 0, 0], ["Rh", "1b", 0, 0, 0.5], ["Al", "2h", 0.5, 0.5, 0.2562]], "relaxed_in": "r²SCAN", "starting_structure": "a guess, made by putting other elements into a structure that a learned potential had relaxed, and scaling its cell"}, "ground_state": {"method": "r²SCAN", "program": "dft", "energy_above_hull_meV_per_atom": 72, "magnetic_order": "none"}, "notes_on_the_results": {"notes": ["By Löwdin's projections in the DFT code, Pt's d orbitals hold 9.07 electrons, and dxy + dx²−y² − (dxz + dyz)/2 − dz² is +0.08, with z along the axis of Vzz. These counts move charge from anions to cations, so they compare only between sites with like neighbours, and to about 0.03 electron. A positive imbalance makes Vzz more positive, but uneven p orbitals, which aren't counted, often outweigh it.", "The gradient at Pt is what is left of large parts that cancel.", "At Rh and Al, a coarser mesh of k-points may change the gradient by up to a quarter, or by 0.04 × 10²¹ V/m² where it is small."]}, "run_times": {"this_property": ["r²SCAN single point with electric field gradients (4 atoms, 17,576 k-points): 44 s on 4 vCPUs (Intel Xeon).", "r²SCAN single point with electric field gradients on a coarser k-mesh as a check (4 atoms, 6,760 k-points): 31 s on 4 vCPUs (Intel Xeon).", "r²SCAN single point (4 atoms, 3,600 k-points): 7 s on 4 vCPUs (AMD EPYC).", "Together these used 5.5 vCPU-minutes."]}}